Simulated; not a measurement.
{"step": "CO* → C* + O*", "face": "Ir(211)", "about": "Part of a network of reactions for the thermal atomic layer deposition of Ir on itself. The slab was cut from the crystal at rev-vdW-DF2's lattice (a = 3.859 Å), and is 8.5 Å thick, with its lowest 50% of atoms held. It has (111) terraces three atoms wide, between (100) steps. In rev-vdW-DF2's tests of this slab with Cl, CO and an adatom, a finer k-mesh than the energies' moved an energy of adsorption by up to 0.008 eV (0.4%), a wider cell (where the site was the same) by 0.009 eV (0.5%), and more held layers by 0.02 eV (1.2%), where the percentages are of those energies' mean size.", "method": "Plane-wave PAW DFT in our DFT code. rev-vdW-DF2 made the structures and vibrations, from starts that learned potentials proposed, and r²SCAN+rVV10, optB88-vdW and RPBE are single points on those structures. optB88-vdW is close kin to rev-vdW-DF2, so their agreement shows little, and RPBE has no dispersion, so it binds large fragments too weakly. A star marks what is adsorbed. Each fragment is alone in its cell on a clean face, where a film that grows is crowded and rough. Energies are electronic, with no zero-point energy unless they say so. The slab is Ir72, with its lowest 36 atoms held, in a cell of 1.09 nm² by 25 Å, with a dipole correction. Its k-mesh is 2×2 shifted for structures and 3×3 shifted for energies, which are extrapolated from a Gaussian smearing of 0.2 eV. Each energy had a search for lower electronic states. rev-vdW-DF2's also tested for a magnet, and the other methods have spin only where it found one. Wavenumbers are with the slab held still, so by the reduced mass the stretch of a bond to one of its atoms is too low, by up to about half where that atom is much the lighter. Reactants and products are each at their lowest found, and apart, from runs that aren't among those timed here. Free molecules and solids were relaxed in rev-vdW-DF2 too, in cells and meshes of their own, and each method has one cutoff for them and the slab. Atoms count as bonded within 1.22 times the sum of their covalent radii plus 0.1 Å, and hollows of different stacking aren't told apart.", "search": "The learned potential PET-MAD began 18 scans and 40 guesses with the bonds half made, and refined the lowest, which it also tried at 24 other places. Another learned potential climbed from 32 copies of the lowest tops. DFT tried 1 of the lowest paths, and a lower one may exist. Moves between sites and conformers are taken to be faster than the step. One calculator jumped between all these structures, which is the likely cause of any warning on its trajectory's energy.", "known_errors": ["Against 15 barriers of small molecules on Ru, Rh, Ir and NiAl, derived from measurements (three are those of functionals that match molecular beams, one of them RPBE), the mean absolute error was 0.41 eV (46% of the mean size) in rev-vdW-DF2, 0.50 (55%) in r²SCAN+rVV10, 0.35 (39%) in optB88-vdW and 0.16 (18%) in RPBE. On average rev-vdW-DF2 put the 7 from the gas 0.56 eV (77%) too low, the 5 splittings on the surface 0.29 eV (31%) too low and the 3 recombinations 0.28 eV (22%) too high. In rev-vdW-DF2, 29 differences between them of over 0.2 eV (0.87 on average) were 58% off, and 86% had the right sign. So rev-vdW-DF2 missed our pass mark (0.2 eV and 25%, with differences under 50% off and 85% right in sign). RPBE met it. Trends between faces are barely tested. No measured case had a halogen, a precursor or a large ligand, or was on Mo or a silicide.", "A random 162 steps were searched again on PET-MAD alone, about three times as hard and from another seed. In rev-vdW-DF2 its top was over 0.1 eV lower (about 14% of a typical barrier) in 24, and that much higher in 11. Only 10 of the lower ones were converged saddles that lead to the products, and those were at most 0.5 eV lower.", "As a test of the program alone, VASP made r²SCAN+rVV10 single points on the same structures for 1099 steps of smaller fragments without spin. Its barriers differed from our DFT code's by a mean 0.004 eV (0.6% of their mean size), and by at most 0.03."], "outcome": "The top is a saddle that was converged on DFT's forces, with a negative curvature along its mode. DFT relaxations from its two sides gave the structures before and after it. Those could stop at 0.05 eV/Å, so either may be a shelf and no true minimum.", "top_above_the_reactants_eV": {"rev-vdW-DF2": 2.07, "r²SCAN+rVV10": 2.1, "optB88-vdW": 2.17, "RPBE": 2.54, "range": "0.47 eV, 21% of their mean size (0.10 eV without RPBE)"}, "top_above_the_free_molecule_eV": {"rev-vdW-DF2": -0.38, "r²SCAN+rVV10": -0.62, "optB88-vdW": -0.23, "RPBE": 0.39, "range": "1.01 eV, 249% of their mean size (0.39 eV without RPBE)", "signs": "differ, but only by RPBE's"}, "reaction_energy_eV": {"rev-vdW-DF2": 0.77, "r²SCAN+rVV10": 0.7, "optB88-vdW": 0.83, "RPBE": 1.08, "range": "0.38 eV, 45% of their mean size (0.13 eV without RPBE)", "signs": "agree"}, "rates": {"about": "By transition-state theory, at kT/h over the highest in free energy of the top and the two sides, with no tunnelling, diffusion or count of equivalent paths. Where two fragments meet, a constant is per site, and is to be multiplied by both coverages. The adsorbate's atoms vibrate harmonically on a rigid slab, with imaginary modes and those under 50 cm⁻¹ raised to that, which understates the entropy of what is loosely bound.", "°C": [200, 300, 400], "forward": {"rev-vdW-DF2_zero_point_change_to_the_top_eV": -0.06, "rev-vdW-DF2_prefactor_over_the_top_at_300_°C_per_s": "3.1e+11", "log10_rate_constant_per_s": {"rev-vdW-DF2": [-9.9, -6.2, -3.5], "r²SCAN+rVV10": [-10.2, -6.4, -3.7], "optB88-vdW": [-11.0, -7.0, -4.3], "RPBE": [-14.8, -10.2, -7.0], "range": [4.9, 4.0, 3.5], "range_without_RPBE": [1.1, 0.8, 0.8]}}, "backward": {"rev-vdW-DF2_zero_point_change_to_the_top_eV": -0.03, "rev-vdW-DF2_prefactor_over_the_top_at_300_°C_per_s": "5.3e+12", "log10_rate_constant_per_s": {"rev-vdW-DF2": [-0.9, 1.5, 3.2], "r²SCAN+rVV10": [-1.9, 0.7, 2.5], "optB88-vdW": [-1.3, 1.1, 2.9], "RPBE": [-2.5, 0.2, 2.1], "range": [1.6, 1.3, 1.1], "range_without_RPBE": [1.0, 0.8, 0.7]}}, "from_the_gas": {"about": "Of an ideal gas that is trapped at every collision, and then either leaves or takes this step, on 15 sites a nm².", "collisions_per_site_and_s_at_10_Pa": [15000.0, 14000.0, 13000.0], "log10_chance_per_collision": {"rev-vdW-DF2": [-0.4, -0.9, -1.3], "r²SCAN+rVV10": [0.0, 0.0, -0.1], "optB88-vdW": [-1.9, -2.2, -2.4], "RPBE": [-8.4, -7.6, -7.1], "range": [8.4, 7.6, 7.0], "range_without_RPBE": [1.9, 2.2, 2.3]}}}, "in_rev-vdW-DF2": {"apart": {"CO*": "C to 1 Ir", "C*": "C to 3 Ir", "O*": "O to 2 Ir"}, "along_the_path": {"before": {"eV_against_the_top_on_the_structures_mesh": -1.12, "parting_C1–O2_Å": 1.21, "bonded": "C to 3 Ir"}, "top": {"eV_against_the_top_on_the_structures_mesh": 0.0, "parting_C1–O2_Å": 1.97, "bonded": "C to 3 Ir; O to 2 Ir"}, "after": {"eV_against_the_top_on_the_structures_mesh": -0.46, "parting_C1–O2_Å": 3.04, "bonded": "C to 3 Ir; O to 2 Ir"}}, "at_the_top": {"bonds_to_the_slab_Å": {"C1–Ir(s)": [1.97, 1.97, 1.97], "O2–Ir(s)": [2.0, 2.0]}, "bader_charge_e": -1.01, "bader_charges_e": {"C1": -0.29, "O2": -0.72}, "work_function_eV": {"clean": 5.53, "with_it": 5.63}, "d_band_centre_of_the_bonded_atoms_when_clean_eV": -2.1, "largest_move_of_a_slab_atom_Å": 0.17, "wavenumbers_cm-1": "333i 369 423 502 516 560", "structure_Å": "C1 0.00 0.00 -0.01; O2 -1.04 -1.27 1.08; Ir(s) -1.34 0.63 -1.31; Ir(s) 0.88 -1.19 -1.31; Ir(s) 1.20 1.47 -0.56; Ir(s) -2.77 -1.14 0.08; Ir(s) -0.56 -2.94 0.08"}}, "notes": ["No barrier was sought between the gas and its adsorbed state."], "run_times": ["a search for a fragment's poses with the learned potential PET-MAD (74 atoms): 159 s on 16 vCPUs (AMD EPYC).", "a search for a step's saddles with the learned potential PET-MAD (74 atoms): 866 s on 16 vCPUs (AMD EPYC).", "rev-vdW-DF2 search for a saddle and its ends in our DFT code, with the learned potential PET-MAD choosing the steps (74 atoms): 878 s on 16 vCPUs (Intel Xeon).", "rev-vdW-DF2 relaxation of a slab in our DFT code (72 atoms): 37 s on 16 vCPUs (AMD EPYC).", "rev-vdW-DF2 single point on a slab in our DFT code, with a search for lower electronic states, 3 runs (72 to 74 atoms): 23 to 395 s each on 16 vCPUs (AMD EPYC).", "r²SCAN+rVV10 single point on a slab in our DFT code, with a search for lower electronic states, 2 runs (72 to 74 atoms): 120 to 214 s each on 16 vCPUs (AMD EPYC).", "optB88-vdW single point on a slab in our DFT code, with a search for lower electronic states, 2 runs (72 to 74 atoms): 48 to 64 s each on 16 vCPUs (AMD EPYC).", "RPBE single point on a slab in our DFT code, with a search for lower electronic states, 2 runs (72 to 74 atoms): 37 to 62 s each on 16 vCPUs (AMD EPYC).", "searches for saddles and their ends with a learned potential, and not DFT (74 atoms): 28 s on one shared H100.", "rev-vdW-DF2 force constants of an adsorbate by finite differences in our DFT code (74 atoms): 169 s on 16 vCPUs (AMD EPYC)."]}